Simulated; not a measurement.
{"formula": "Re3S4Br", "space_group": "P2_1/c", "property": "band gap under pressure", "method": {"name": "r²SCAN, from cells of slightly less and more volume with the shape and atoms relaxed, at 0 K", "program": "dft", "known_error": "In our tests of r²SCAN on nine mostly stiff crystals without moments, the gap's dE/d ln V was on average 1.0 eV from the measured one and its dE/dP 7 meV per GPa, though a soft crystal's error per GPa can be many times that."}, "notes": ["The slopes leave out spin–orbit coupling, which can change them.", "The remaining notes are on the crystal's structure and ground state.", "The gap in r²SCAN is typically 20 to 30% too narrow, by our tests."], "caution": "Some of these results are doubtful; see the notes after them.", "values": {"gap_slope_with_pressure_meV_per_GPa": -40.2, "gap_slope_with_log_volume_eV": 0.6, "least_direct_gap_slope_with_log_volume_eV": 0.47, "hydrostatic_bulk_modulus_GPa": 15.0}, "structure": {"cell": {"a": 6.411, "b": 11.572, "c": 11.27, "beta": 113.59}, "sites": [["Re", "4e", 0.0327, 0.0638, 0.1556], ["Re", "4e", 0.0348, 0.1446, 0.9428], ["Re", "4e", 0.3065, 0.5226, 0.5617], ["S", "4e", 0.2232, 0.7122, 0.4681], ["S", "4e", 0.2746, 0.0585, 0.8479], ["S", "4e", 0.2836, 0.5952, 0.7541], ["S", "4e", 0.3471, 0.1693, 0.1493], ["Br", "4e", 0.0975, 0.1413, 0.3862]], "relaxed_in": "r²SCAN", "starting_structure": "a calculated one from the Materials Project"}, "ground_state": {"method": "r²SCAN", "program": "dft", "energy_above_hull_meV_per_atom": 0, "band_gap_eV": 1.9, "band_gap_with_spin_orbit_eV": 1.84, "magnetic_order": "none"}, "notes_on_the_results": {"notes": ["With 2% less and more volume (steps of 0.02 in ln V), and the shape and atoms relaxed, the pressure changes by +0.32 and −0.28 GPa, which is a bulk modulus of 15.0 GPa. Each 1% of volume changes a by 0.08%, b by 0.16% and c by 0.51%, and the angles too.", "The r²SCAN gap changes by −13 meV when squeezed and by +11 meV when stretched, so dE/d ln V is 0.60 eV and dE/dP is −40.2 meV per GPa.", "The least direct gap changes by −10 meV when squeezed and by +9 meV when stretched, so its dE/d ln V is 0.47 eV and its dE/dP is −31.2 meV per GPa.", "A slope of under 1 eV in the volume is within the method's error, so even its sign is unsure."]}, "run_times": {"this_property": ["r²SCAN relaxation in a fixed cell, 7 runs (32 atoms, 60 k-points): from 2.1 min (3 steps) to 5.2 min (6 steps) on 16 vCPUs, summing to 27 min.", "r²SCAN single point with band energies, 3 runs (32 atoms, 12 k-points): from 50 s to 76 s (both of those: bands at 57 k-points) on 16 vCPUs, summing to 3.0 min.", "Together these used 8.1 vCPU-hours."]}}